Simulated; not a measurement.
{"formula": "Au3SiBi", "space_group": "Imma", "property": "plasma frequency and Fermi velocity", "method": {"name": "r²SCAN", "program": "The DFT code and BoltzTraP2 26.3.1", "known_error": "In our tests on 28 metals, its plasma frequencies missed the measured ones by 13% in the median and were mostly too high, most of all in the magnets Fe and FeSn, at 1.7 and 2.6 times the measured."}, "notes": ["BoltzTraP2 interpolated the bands from 1970 irreducible k-points. The sums over the Fermi surface are at 300 K, without spin–orbit coupling. The plasma frequency is Drude's, unscreened. All electrons are taken to have one mean free path λ, which isn't calculated. Correlations that make electrons heavier are left out."], "structure": {"cell": {"a": 4.279, "b": 4.375, "c": 22.465}, "sites": [["Au", "4e", 0, 0.25, 0.0431], ["Au", "4e", 0, 0.25, 0.2957], ["Au", "4e", 0, 0.25, 0.7999], ["Si", "4e", 0, 0.25, 0.1499], ["Bi", "4e", 0, 0.25, 0.558]], "relaxed_in": "r²SCAN", "starting_structure": "a calculated one from the Alexandria database"}, "values": {"plasma_frequency_eV": 5.58, "rms_fermi_velocity_1e5_m_per_s": 9.49, "resistivity_times_mean_free_path_1e-16_ohm_m2": 15.5, "lowest_plasma_frequency_eV": 3.14, "highest_plasma_frequency_eV": 6.53, "resistivity_times_mean_free_path_along_best_axis_1e-16_ohm_m2": 11.5, "resistivity_times_mean_free_path_along_worst_axis_1e-16_ohm_m2": 44.6}, "ground_state": {"method": "r²SCAN", "program": "dft", "energy_above_hull_meV_per_atom": 43, "magnetic_order": "none"}, "notes_on_the_results": {"notes": ["The plasma frequency is 6.53 eV along b, 6.39 along a and 3.14 along c, with a root mean square of 5.58. On their own k-mesh, these sums have 0.28 states per eV and atom at the Fermi level.", "The resistivity times λ is 11.5 × 10⁻¹⁶ Ω m² along b, 12.0 along a and 44.6 along c, with a harmonic mean of 15.5.", "The remaining notes are on the crystal's structure and ground state.", "The crystal's relaxation began in space group C2/m with 10 atoms in the primitive cell, and ended within 0.03 Å of the higher symmetry of space group Imma."]}, "run_times": {"this_property": ["r²SCAN single point with band energies, 8 runs (10 atoms, 243 k-points): from 14 s (bands at 256 k-points) to 31 s (bands at 985 k-points) on 16 vCPUs (AMD EPYC), summing to 3.4 min.", "BoltzTraP2, band interpolation and Boltzmann transport, 4 runs (10 atoms, 7 bands): from 10 s (256 irreducible k-points) to 29 s (1,970 irreducible k-points) on 4 vCPUs (AMD EPYC), summing to 66 s.", "Together these used 58 vCPU-minutes."]}}